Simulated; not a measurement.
{"formula": "C18H11IN2O", "space_group": "P-1", "property": "Bader charges", "method": {"name": "r²SCAN+rVV10, with Bader's analysis of the density", "program": "our DFT code", "known_error": "In our tests on over 100 crystals, our DFT code's and VASP's mean charges of an element differed by 0.01 e in the median, and by about 0.3 e at most, in perchlorates, where our DFT code's match a calculation with all the electrons."}, "notes": ["Sites are numbered by element in the order of the structure's list, and are given only where an element's atoms differ by 0.05 e or more.", "A Bader charge is not an oxidation state: in a salt it's usually smaller, and in an alloy it also counts how the atoms share the space.", "Our own script averages the atoms' charges, and gives any maximum of the density on a bond between two like atoms of a non-metal or metalloid to those atoms.", "The values leave out spin–orbit coupling.", "The remaining notes are on the crystal's structure and ground state.", "In a crystal of molecules, the gap in r²SCAN+rVV10 was typically 35 to 45% narrower than by G₀W₀ in our tests."], "values": {"mean_charges_e": {"C": 0.15, "H": 0.08, "O": -1.19, "N": -1.28, "I": 0.14}, "charges_of_unlike_sites_e": {"C1": 0.02, "C2": -0.01, "C3": 0.4, "C4": 0.01, "C5": 0.38, "C6": 0.91, "C7": 1.01, "C8": -0.04, "C9": 0.39, "C10": -0.05, "C11": -0.04, "C12": -0.01, "C13": -0.04, "C14": -0.04, "C15": -0.02, "C16": -0.04, "C17": -0.04, "C18": -0.04, "H1": 0.09, "H2": 0.18, "H3": 0.07, "H4": 0.08, "H5": 0.08, "H6": 0.03, "H7": 0.04, "H8": 0.11, "H9": 0.04, "H10": 0.06, "H11": 0.08, "N1": -1.33, "N2": -1.23}, "mean_basin_volumes_Å3": {"C": 10.0, "H": 6.4, "O": 17.3, "N": 13.2, "I": 46.2}}, "structure": {"cell": {"a": 7.082, "b": 8.26, "c": 13, "alpha": 95.95, "beta": 100.73, "gamma": 111.23}, "sites": [["C", "2i", 0.1142, 0.3762, 0.2805], ["C", "2i", 0.1337, 0.3966, 0.1763], ["C", "2i", 0.1385, 0.5162, 0.355], ["C", "2i", 0.1779, 0.5598, 0.1485], ["C", "2i", 0.2059, 0.7025, 0.2255], ["C", "2i", 0.2242, 0.8456, 0.3855], ["C", "2i", 0.2325, 0.8734, 0.4986], ["C", "2i", 0.2585, 0.0523, 0.6652], ["C", "2i", 0.2511, 0.8826, 0.2272], ["C", "2i", 0.2679, 0.2082, 0.8394], ["C", "2i", 0.2674, 0.0495, 0.5597], ["C", "2i", 0.2811, 0.2064, 0.7321], ["C", "2i", 0.2909, 0.3607, 0.9028], ["C", "2i", 0.3073, 0.2087, 0.5191], ["C", "2i", 0.3187, 0.3655, 0.6905], ["C", "2i", 0.3271, 0.5177, 0.8615], ["C", "2i", 0.333, 0.3616, 0.5834], ["C", "2i", 0.3411, 0.5206, 0.7577], ["H", "2i", 0.0785, 0.2484, 0.3036], ["H", "2i", 0.1191, 0.5078, 0.4346], ["H", "2i", 0.1115, 0.2829, 0.1186], ["H", "2i", 0.192, 0.5822, 0.0691], ["H", "2i", 0.2343, 0.9317, 0.6966], ["H", "2i", 0.2365, 0.0856, 0.8695], ["H", "2i", 0.281, 0.3611, 0.985], ["H", "2i", 0.3203, 0.2085, 0.4376], ["H", "2i", 0.3439, 0.6371, 0.9125], ["H", "2i", 0.3654, 0.4838, 0.5529], ["H", "2i", 0.3686, 0.6409, 0.7253], ["O", "2i", 0.2095, 0.747, 0.5454], ["N", "2i", 0.188, 0.68, 0.3281], ["N", "2i", 0.2609, 0.9659, 0.3217], ["I", "2i", 0.3015, -0.0013, 0.0957]], "relaxed_in": "r²SCAN+rVV10", "starting_structure": "a measured one from the Crystallography Open Database"}, "ground_state": {"method": "r²SCAN+rVV10", "program": "our DFT code", "energy_above_hull_meV_per_atom": 262, "magnetic_order": "none"}, "notes_on_the_results": {"notes": ["The remaining notes are on the crystal's structure and ground state.", "Its volume ends 9% smaller than in the measured structure from which it began. The calculation leaves out thermal and zero-point expansion."]}, "run_times": {"this_property": ["Our DFT code, r²SCAN+rVV10 single point with Bader charges (66 atoms, 72 k-points): 58 s on 16 vCPUs (AMD EPYC)."]}}